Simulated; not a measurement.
{"material": "amorphous In₁₄Sb₁₀Te₇₆", "family": "infrared chalcogenide glasses", "design": {"base": "Te", "second": "In", "second_percent": 14, "third": "Sb", "third_percent": 10, "fourth": null, "fourth_percent": 0}, "nominal_atomic_percent": {"In": 14.0, "Sb": 10.0, "Te": 76.0}, "method": "One cell of this glass, which learned potentials quenched from the melt and DFT then relaxed. One cell's values scatter about the glass's. The melts were cooled under a load, which was chosen to bring six trial glasses near their measured densities. So fast a quench leaves more disorder than a real glass has, and the composition may really crystallise or unmix. VASP then calculated the cells in r²SCAN+rVV10 at one k-point, without spin. A cell counts as relaxed if no force is over 0.15 eV/Å. A learned potential proposes how the ions follow a strain or a field, and directions in which it slides are pinned. That can leave one cell's modulus a fifth too high. The moduli are Voigt's averages, an upper bound. Neighbours are counted within 0.4 Å of the sum of their covalent radii but not across four-membered rings, and their means are over the atoms. The mean bond length averages each kind of bond's median. The formation energy is from the elements' crystals and molecules, whose runs had their own cutoff and k-meshes, with no correction. The electrons' responses are plain r²SCAN's. The spectrum is of independent electrons on a finer mesh, with the empty bands raised by HSE06's shift. Tauc's line is fitted where α is 100,000 to 400,000 per cm. The index is at 1550 nm, from that spectrum alone. The index leaves out the defects' absorption, below the Tauc gap or under 0.25 eV in r²SCAN. A nearly gapless cell's index can be a fifth from the others'.", "check_against_measurements": {"summary": "Against measurements on chalcogenide films and glasses, this method's mean error, and its root-mean-square error in a change, were: density 3% low and 4% (32 cases, and 1 with no value); Young's modulus 14% low and 20% (32 cases); index 7% high and 11% (18 cases); dielectric constant κ 4% high and 24% (8 cases, and 2 with no value); Tauc gap 22% low and 29% (27 cases). Over amorphous materials of all sorts, they were 1% high and 2% for 50 bond lengths, and 1% high and 13% for 53 coordination numbers. Between like materials the Tauc gap did no better than predicting no change. There were too few cases to judge dielectric constant κ. No formation energy or thermal conductivity was compared.", "properties": {"density": {"bar": "met", "least_change_taken_as_resolved": "10%"}, "Young's modulus": {"bar": "missed, with an error in a change of 20%, against a bar of 13% and 44% for predicting no change", "least_change_taken_as_resolved": "22%"}, "refractive index": {"bar": "missed, with an error in a change of 11%, against a bar of 3.5% and 22% for predicting no change", "least_change_taken_as_resolved": "13%"}, "mean bond length": {"bar": "missed, with an error in a change of 2.7% among films, against a bar of 2% and 22% for predicting no change", "least_change_taken_as_resolved": "4%"}, "mean coordination number": {"bar": "missed, with an error in a change of 13% (15% among films), against a bar of 10% and 69% for predicting no change", "least_change_taken_as_resolved": "17%"}}, "failed": {"Tauc gap, between like materials": "an error in a change of 29%, against a bar of 9% and 24% for predicting no change"}}, "atoms_in_the_cell": {"In": 14, "Sb": 10, "Te": 76}, "density_g_per_cm3": 5.823, "youngs_modulus_gpa": 21.215, "mean_coordination": 2.82, "mean_bond_length_angstrom": 2.875, "formation_energy_ev_per_atom": -0.065, "bulk_modulus_gpa": 18.931, "shear_modulus_gpa": 8.077, "failures": [], "structure_from_the_learned_potential": {"cubic_cell_side_angstrom": 15.058, "positions_angstrom": {"In": [[8.011, 12.039, 2.165], [13.077, 1.485, 7.545], [8.667, 4.945, 10.651], [1.971, 12.018, 4.155], [6.704, 10.251, 13.862], [13.862, 12.52, 9.346], [6.196, 2.19, 9.207], [10.141, 13.545, 12.712], [4.053, 3.914, 6.533], [11.782, 2.413, 0.466], [12.174, 12.896, 5.056], [8.469, 9.078, 10.453], [4.79, 10.018, 5.131], [10.657, 9.527, 4.525]], "Sb": [[12.496, 5.079, 9.321], [4.911, 2.723, 2.293], [3.472, 14.911, 7.287], [6.239, 6.867, 7.936], [12.561, 3.927, 3.897], [4.17, 9.259, 10.875], [0.903, 7.396, 0.735], [14.006, 6.305, 2.868], [6.715, 6.154, 0.857], [13.421, 1.43, 11.974]], "Te": [[3.138, 2.249, 4.494], [4.548, 6.277, 14.085], [11.94, 6.802, 0.595], [13.573, 8.897, 3.842], [7.212, 3.414, 15.019], [2.863, 9.574, 2.921], [8.626, 0.926, 12.513], [5.909, 4.482, 10.803], [12.143, 10.54, 10.629], [10.922, 14.82, 0.611], [1.222, 10.878, 10.004], [3.778, 0.907, 0.416], [13.781, 6.0, 6.992], [5.986, 9.752, 8.714], [6.852, 3.948, 6.818], [9.441, 7.57, 2.968], [9.975, 5.916, 5.128], [6.45, 7.922, 12.199], [10.009, 13.152, 7.185], [12.866, 12.637, 12.815], [4.915, 11.645, 12.222], [9.497, 2.329, 9.859], [8.494, 3.62, 4.148], [8.484, 10.801, 6.194], [4.822, 2.584, 13.457], [9.066, 11.582, 14.4], [12.166, 9.298, 14.476], [4.768, 6.058, 2.954], [11.718, 9.307, 7.203], [14.419, 3.033, 9.776], [3.921, 11.925, 0.684], [3.246, 13.801, 9.953], [3.206, 6.457, 7.637], [14.572, 3.499, 5.927], [9.773, 4.076, 1.623], [0.617, 1.825, 13.653], [10.839, 11.749, 2.808], [0.311, 6.842, 10.781], [2.7, 8.846, 13.921], [14.228, 5.922, 14.068], [10.753, 7.982, 12.136], [3.213, 2.294, 8.713], [2.904, 11.408, 6.702], [0.592, 10.789, 13.584], [6.545, 14.938, 7.583], [0.361, 0.278, 4.227], [11.84, 14.614, 9.258], [6.802, 0.948, 3.476], [0.394, 14.716, 7.031], [13.754, 11.191, 6.727], [9.199, 5.939, 13.237], [1.889, 8.291, 5.251], [11.723, 3.448, 12.943], [14.607, 12.887, 3.08], [13.634, 14.493, 14.864], [6.491, 13.097, 9.797], [0.578, 14.625, 10.256], [14.426, 10.03, 1.212], [2.922, 5.683, 10.345], [6.589, 12.267, 4.738], [12.105, 0.645, 4.789], [10.83, 3.513, 7.571], [2.856, 5.026, 0.983], [9.598, 11.719, 10.274], [6.518, 7.806, 5.26], [7.657, 14.695, 1.196], [9.233, 6.974, 8.688], [1.578, 4.331, 13.07], [0.338, 8.622, 8.724], [1.494, 5.762, 4.299], [3.943, 13.61, 2.868], [1.839, 13.216, 14.251], [9.434, 0.404, 5.726], [14.186, 2.869, 1.832], [6.372, 9.747, 1.526], [5.974, 0.221, 11.712]]}}, "structure_relaxed_by_dft": {"cubic_cell_side_angstrom": 15.285, "positions_angstrom": {"In": [[8.16, 12.274, 2.241], [13.415, 1.422, 7.64], [8.945, 4.994, 10.633], [2.048, 12.116, 4.148], [6.917, 10.534, 14.026], [14.099, 12.576, 9.482], [6.037, 2.016, 9.651], [10.411, 14.149, 13.431], [4.253, 3.859, 6.549], [11.883, 2.603, 0.478], [12.354, 13.034, 5.182], [8.592, 9.218, 10.512], [4.894, 10.161, 5.089], [10.786, 9.663, 4.637]], "Sb": [[13.071, 5.069, 9.375], [5.01, 2.809, 2.292], [3.643, 15.012, 7.414], [6.4, 6.897, 8.014], [12.757, 3.935, 4.065], [4.45, 9.322, 11.114], [0.688, 7.802, 0.703], [14.052, 6.192, 2.708], [6.656, 6.328, 0.637], [13.893, 1.259, 12.452]], "Te": [[3.261, 2.251, 4.498], [4.401, 6.37, 14.225], [11.109, 6.931, 1.002], [13.612, 8.824, 3.844], [7.318, 3.53, 15.231], [2.985, 9.704, 2.881], [8.935, 1.189, 12.607], [6.149, 4.545, 10.855], [12.199, 10.86, 10.964], [11.23, 15.134, 0.86], [0.596, 10.55, 10.624], [4.035, 0.95, 0.383], [14.35, 5.973, 7.019], [6.076, 9.784, 8.826], [7.056, 3.894, 7.002], [9.255, 7.683, 3.133], [10.113, 5.981, 5.202], [6.721, 8.096, 12.456], [10.238, 13.385, 7.358], [12.995, 12.93, 13.047], [4.91, 11.768, 12.507], [9.9, 2.477, 9.772], [8.487, 3.745, 4.439], [8.665, 10.914, 6.304], [5.0, 2.708, 13.663], [9.264, 11.887, 14.666], [12.13, 9.186, 14.692], [4.867, 6.232, 2.869], [11.931, 9.399, 7.298], [14.723, 2.857, 9.868], [4.071, 12.173, 0.744], [3.308, 13.805, 10.004], [3.354, 6.419, 7.607], [14.901, 3.46, 5.889], [9.892, 4.147, 1.733], [0.768, 2.402, 13.912], [10.996, 11.896, 2.914], [0.408, 6.736, 10.616], [2.5, 9.193, 14.203], [14.048, 6.908, 14.03], [10.981, 8.029, 12.186], [3.273, 2.23, 8.726], [2.824, 11.244, 6.704], [0.595, 11.289, 13.893], [6.755, 15.173, 7.913], [0.303, 0.238, 4.315], [12.078, 14.749, 9.315], [6.839, 1.017, 3.621], [0.522, 14.868, 7.086], [13.944, 11.279, 6.805], [9.482, 5.913, 13.254], [1.886, 8.326, 5.118], [11.769, 3.057, 13.03], [14.883, 13.079, 3.132], [13.899, 14.899, 15.084], [6.525, 13.322, 10.072], [0.641, 14.686, 10.311], [14.346, 10.188, 1.418], [3.02, 5.639, 10.274], [6.739, 12.367, 4.883], [12.377, 0.571, 4.876], [11.265, 3.602, 7.572], [2.787, 5.373, 1.079], [9.583, 11.848, 10.563], [6.516, 7.843, 5.309], [7.941, 15.021, 1.429], [9.391, 7.127, 8.743], [1.019, 5.059, 13.236], [0.453, 8.643, 8.574], [1.37, 5.82, 4.003], [4.096, 13.756, 3.021], [2.018, 13.594, 14.667], [9.669, 0.346, 5.808], [14.301, 3.005, 1.838], [6.573, 9.964, 1.485], [6.226, 0.24, 12.073]]}}, "run_times": ["melt and quench on a learned NEP in LAMMPS, and an anneal on PET-MAD-S 1.6, 6 runs (100 atoms): 1,204 to 1,261 s each on 4 vCPUs (AMD EPYC).", "r²SCAN+rVV10 relaxation in VASP, 6 runs (100 atoms): 677 to 1,530 s each on 16 vCPUs (AMD EPYC, Intel Xeon).", "r²SCAN response to a field in VASP, with no result, 2 runs: 79 to 103 s each on 16 vCPUs (AMD EPYC, Intel Xeon).", "r²SCAN+rVV10 elastic constants in VASP, 6 runs (100 atoms): 1,181 to 2,169 s each on 16 vCPUs (AMD EPYC, Intel Xeon).", "HSE06 levels in VASP, 4 runs (100 atoms): 172 to 236 s each on 16 vCPUs (AMD EPYC, Intel Xeon).", "r²SCAN optical spectrum in VASP, 4 runs (100 atoms): 541 to 777 s each on 16 vCPUs (AMD EPYC, Intel Xeon).", "r²SCAN response to a field in VASP, 2 runs (100 atoms): 3,707 to 7,189 s each on 16 vCPUs (AMD EPYC).", "r²SCAN+rVV10 force constants in VASP, 2 runs (100 atoms): 539 to 570 s each on 16 vCPUs (AMD EPYC, Intel Xeon)."]}